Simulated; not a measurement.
{"material": "Fm-3m TiC(100) on Fm-3m Pt(100)", "family": "joints between two conductors", "design": {"substrate": "Pt", "film": "TiC", "fit": 1}, "method": "One abrupt interface between two stoichiometric slabs in vacuum, at 0 K, with the film strained to the substrate. Indices are on the axes of each space group's standard setting. Each crystal was relaxed beforehand in r²SCAN+rVV10 in VASP. The learned potential PET-MAD ranked its faces and endings, and with D3 chose the arrangement, and but for magnetic metals and some other magnets set the film's thinning and inner displacements and each slab's far face, which DFT holds as they are. r²SCAN+rVV10 in our DFT code (PAW, 480 eV, dipole correction) relaxed up to 6 Å on each side of the interface, and the same atoms of each slab alone, for up to three pairs of endings. The values are those of the pair with the highest work of separation less the cost of its two cuts, which is the potential's less what the bare slabs gain in DFT.", "check_against_measurements": {"summary": "The works were compared with published values for 30 pairs. The 6 pairs of solid elements, whose values rest on estimated surface energies, were 0.27 J/m² off (root mean square), but the 24 of a metal on a carbide, nitride or boride, mostly measured as liquid drops and then raised by 28% (the median by which the solid metals' calculated surface energies exceed their liquids' measured surface tensions), were 1.3 J/m² too high on average, and their differences hardly beat predicting none (1.15 against 1.26 J/m²). The work functions of 41 faces, nearly all of elements, were 0.31 eV off, and 0.11 eV too low on average. Works between other compounds, and the distance, are unchecked. About a fifth of the library was added after this comparison: most of its magnets, ordered alloys and semimetals, every crystal of over 24 atoms, and those with Pr, Nd or a noble gas.", "properties": {"work of separation": {"bar": "missed, with an error in a change of 1.18 J/m², against a bar of 0.45 and 1.44 for predicting no change", "least_change_taken_as_resolved": "1.45 J/m²"}, "contact potential": {"bar": "missed, with an error in a change of 0.41 eV, against a bar of 0.30 and 0.82 for predicting no change", "least_change_taken_as_resolved": "0.45 eV"}}}, "warnings": ["Nothing tests how far the two crystals would react in time, or whether this interface could be grown. Other faces, endings or oxygen contents can give very different values."], "substrate": {"formula": "Pt", "space_group": "Fm-3m", "lattice_lengths_A": [3.935, 3.935, 3.935], "face": "(100)", "cells_in_the_ending": 1, "outer_planes_before_relaxing": "Pt, Pt at 2.0 Å", "bare_work_function_eV": 5.83}, "film": {"formula": "TiC", "space_group": "Fm-3m", "lattice_lengths_A": [4.326, 4.326, 4.326], "face": "(100)", "cells_in_the_ending": 1, "outer_planes_before_relaxing": "TiC, TiC at 2.2 Å", "on_the_relaxed_bare_face": "each element's outermost atom lies at a depth of 0.0 Å for C and 0.1 Å for Ti", "note": "The lattice lengths are the unstrained crystal's, and the bare levels the strained film's.", "bare_work_function_eV": 4.65}, "fit": "4 cells of TiC(100) on 5 of Pt(100), with [01-1] along [01-3], in 38.7 Å² and 78 atoms; the film is strained by +1.7% and +1.7% in the plane and −0.6% along its normal", "values": {"work_of_separation_J_per_m2": 3.79, "shortest_distance_across_A": 2.07, "contact_potential_eV": -1.18}, "standard_errors": {}, "definitions": {"work_of_separation_J_per_m2": "The energy to part the interface into two relaxed slabs, with the film still strained.", "shortest_distance_across_A": "The shortest distance between an atom of the substrate and one of the film.", "contact_potential_eV": "The film's work function less the substrate's, on the bare faces that join."}, "search": ["the learned potential PET-MAD, with D3's dispersion, relaxed 32 placings, and has a work of separation of 3.93 J/m² for this one", "TiC ends, before relaxing and in one cell of its face, in TiC, TiC at 2.2 Å"], "other_endings": [], "bonding": "shortest distance across 2.07 Å (C–Pt, the film's atom first); contacts within 1.17 times their covalent radii and 0.7 Å of both atoms' shortest: C–Pt 10.3 per nm² at 2.07 Å, Ti–Pt 12.9 per nm² at 2.55–2.67 Å", "structure": {"cell_A": [[2.783, 5.566, 0.0], [-5.566, 2.783, 0.0], [0.0, 0.0, 35.84]], "symbols": "Pt Pt Pt Pt Pt Pt Pt Pt Pt Pt Pt Pt Pt Pt Pt Pt Pt Pt Pt Pt Pt Pt Pt Pt Pt Pt Pt Pt Pt Pt Ti C Ti C Ti C Ti C Ti C Ti C Ti C Ti C Ti C Ti C Ti C Ti C Ti C Ti C Ti C Ti C Ti C Ti C Ti C Ti C Ti C Ti C Ti C Ti C", "substrate_atoms": 30, "positions_from_the_learned_potential_A": [[-1.39, 4.18, 6.59], [-2.78, 2.78, 8.5], [-1.39, 4.17, 10.47], [-2.78, 2.77, 12.43], [-1.34, 4.13, 14.38], [-2.6, 2.91, 16.54], [-1.39, 6.96, 6.59], [-2.78, 5.57, 8.5], [-1.39, 6.96, 10.47], [-2.78, 5.57, 12.43], [-1.35, 7.01, 14.39], [-2.77, 5.56, 16.12], [-4.17, 4.18, 6.59], [2.78, 5.57, 8.5], [-4.18, 4.17, 10.47], [0.0, 0.01, 12.43], [-4.21, 4.12, 14.38], [2.62, 5.43, 16.54], [1.39, 4.18, 6.59], [-0.0, 2.78, 8.5], [1.39, 4.17, 10.47], [-0.01, 2.78, 12.43], [1.34, 4.21, 14.39], [0.14, 2.6, 16.54], [-1.39, 1.39, 6.59], [-0.0, 5.57, 8.5], [-1.39, 1.39, 10.47], [0.01, 5.56, 12.43], [-1.39, 1.39, 14.46], [-0.12, 5.73, 16.53], [-0.69, 6.25, 29.15], [-2.78, 5.56, 29.25], [-2.78, 5.56, 27.08], [-0.69, 6.25, 27.1], [-0.69, 6.25, 24.95], [-2.78, 5.56, 24.96], [-2.78, 5.56, 22.81], [-0.69, 6.25, 22.8], [-0.68, 6.25, 20.67], [-2.78, 5.56, 20.67], [-2.78, 5.56, 18.63], [-0.68, 6.21, 18.5], [-2.08, 3.47, 29.15], [-4.17, 2.77, 29.25], [-4.17, 2.78, 27.08], [-2.09, 3.47, 27.1], [-2.08, 3.47, 24.95], [-4.17, 2.77, 24.96], [-4.17, 2.78, 22.81], [-2.09, 3.47, 22.8], [-2.09, 3.46, 20.67], [-4.17, 2.78, 20.67], [-4.17, 2.78, 18.64], [-2.13, 3.46, 18.5], [2.09, 4.86, 29.15], [0.0, 4.17, 29.25], [0.0, 4.17, 27.08], [2.09, 4.86, 27.1], [2.09, 4.86, 24.95], [0.0, 4.16, 24.96], [0.0, 4.17, 22.81], [2.09, 4.86, 22.8], [2.1, 4.88, 20.67], [0.0, 4.17, 20.67], [-0.0, 4.17, 18.64], [2.14, 4.88, 18.5], [0.7, 2.08, 29.15], [-1.39, 1.38, 29.25], [-1.39, 1.38, 27.08], [0.7, 2.08, 27.1], [0.7, 2.08, 24.95], [-1.39, 1.38, 24.96], [-1.39, 1.38, 22.8], [0.7, 2.08, 22.8], [0.69, 2.09, 20.67], [-1.39, 1.38, 20.65], [-1.39, 1.38, 18.56], [0.68, 2.12, 18.5]], "relaxed_positions_A": [[-1.39, 4.18, 6.59], [-2.78, 2.78, 8.5], [-1.39, 4.17, 10.47], [-2.77, 2.77, 12.42], [-1.32, 4.14, 14.36], [-2.5, 2.99, 16.55], [-1.39, 6.96, 6.59], [-2.78, 5.57, 8.5], [-1.39, 6.96, 10.47], [-2.78, 5.57, 12.42], [-1.36, 7.02, 14.36], [-2.78, 5.56, 16.05], [-4.17, 4.18, 6.59], [2.78, 5.57, 8.5], [-4.18, 4.17, 10.47], [-0.01, 0.01, 12.42], [-4.2, 4.11, 14.36], [2.5, 5.36, 16.55], [1.39, 4.18, 6.59], [-0.0, 2.78, 8.5], [1.39, 4.17, 10.47], [-0.01, 2.77, 12.42], [1.32, 4.2, 14.36], [0.21, 2.5, 16.55], [-1.39, 1.39, 6.59], [-0.0, 5.57, 8.5], [-1.39, 1.39, 10.47], [0.01, 5.58, 12.42], [-1.39, 1.39, 14.49], [-0.2, 5.85, 16.55], [-0.69, 6.26, 29.17], [-2.78, 5.56, 29.27], [-2.78, 5.56, 27.1], [-0.7, 6.26, 27.11], [-0.69, 6.26, 24.97], [-2.78, 5.56, 24.97], [-2.78, 5.56, 22.83], [-0.69, 6.25, 22.82], [-0.69, 6.24, 20.69], [-2.78, 5.56, 20.68], [-2.78, 5.56, 18.6], [-0.67, 6.21, 18.54], [-2.09, 3.48, 29.17], [-4.17, 2.78, 29.27], [-4.17, 2.78, 27.1], [-2.09, 3.47, 27.11], [-2.09, 3.48, 24.97], [-4.17, 2.78, 24.97], [-4.17, 2.78, 22.83], [-2.09, 3.47, 22.82], [-2.1, 3.47, 20.69], [-4.17, 2.78, 20.69], [-4.17, 2.78, 18.63], [-2.13, 3.45, 18.54], [2.09, 4.87, 29.17], [0.0, 4.17, 29.27], [0.0, 4.17, 27.1], [2.09, 4.87, 27.11], [2.09, 4.87, 24.97], [0.0, 4.17, 24.97], [0.0, 4.17, 22.83], [2.09, 4.87, 22.82], [2.1, 4.87, 20.69], [0.0, 4.17, 20.69], [0.0, 4.17, 18.63], [2.14, 4.89, 18.54], [0.7, 2.08, 29.17], [-1.39, 1.39, 29.27], [-1.39, 1.39, 27.1], [0.7, 2.08, 27.11], [0.7, 2.08, 24.97], [-1.39, 1.39, 24.97], [-1.39, 1.39, 22.82], [0.7, 2.09, 22.82], [0.69, 2.1, 20.69], [-1.39, 1.39, 20.69], [-1.39, 1.39, 18.61], [0.68, 2.13, 18.54]], "largest_force_eV_per_A": 0.054}, "run_times": ["structure search with the learned potential PET-MAD and D3 (78 atoms): 156 s on 16 vCPUs (AMD EPYC).", "r²SCAN+rVV10 relaxation of a slab in our DFT code, 3 runs (30 to 78 atoms): 31 to 227 s each on 16 vCPUs (AMD EPYC, Intel Xeon).", "r²SCAN+rVV10 single point of a slab in our DFT code, 3 runs (30 to 78 atoms): 18 to 132 s each on 16 vCPUs (AMD EPYC, Intel Xeon)."]}